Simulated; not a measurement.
{"formula": "Rb5(HF2)F4·2H2O", "space_group": "Pccn", "property": "phonon spectrum", "method": {"name": "harmonic phonons by finite displacements in r²SCAN", "program": "The DFT code for the forces and phonopy 4.13 for the interpolation, with our own scripts for the force constants and sums", "known_error": "In our tests of r²SCAN on insulators without moments, the highest optical frequency at Γ, without any longitudinal shift, was typically 1.3% from the measured one (91 crystals) and the entropy at 298 K 1.2% (62), with nine in ten within about 6 and 4%, but one soft polar mode was 30% too low."}, "notes": ["The force constants are from frozen waves at 8 distinct wavevectors, on a superlattice that is at least 14 Å across.", "The LO–TO splitting is from Born charges and ε∞ found by perturbation theory with r²SCAN.", "The optical frequencies at Γ are without the shift of the longitudinal modes.", "The sums over the modes are given whether or not the crystal survives to each temperature, and leave out anharmonicity and thermal expansion.", "An instability between the calculated wavevectors could be missed, as could a weak one to a uniform strain.", "The Debye temperature is that of a Debye spectrum with the same mean frequency, and can lie far from the usual one, which rests on the sound waves.", "The dispersion's lines are in the reciprocal axes of the conventional cell, and run from Γ up to the wave that doubles the primitive cell. A point with * is interpolated, which is least sure for the lowest branches, and can make a real mode imaginary. At ζ = 0 the longitudinal modes have their shift for that direction. Only the lowest and the highest modes are listed, and … stands for the rest.", "Wavevectors q are in the reciprocal axes of the conventional cell.", "The remaining notes are on the crystal's structure and ground state.", "The gap in r²SCAN is typically 20 to 30% too narrow, by our tests."], "caution": "Some of these results are doubtful; see the notes after them.", "structure": {"cell": {"a": 11.864, "b": 13.443, "c": 7.05}, "sites": [["Rb", "4c", 0.25, 0.25, 0.1838], ["Rb", "8e", 0.0486, 0.6645, 0.1385], ["Rb", "8e", 0.1588, 0.5171, 0.6067], ["O", "8e", 0.0626, 0.0466, 0.7197], ["H", "4d", 0.25, 0.75, 0.3668], ["H", "8e", 0.0631, 0.0995, 0.8183], ["H", "8e", 0.1079, 0.0698, 0.6094], ["F", "8e", 0.0478, 0.1664, 0.002], ["F", "8e", 0.1757, 0.1021, 0.4307], ["F", "8e", 0.2348, 0.6666, 0.8655]], "relaxed_in": "r²SCAN", "starting_structure": "a calculated one from the Materials Project"}, "values": {"has_imaginary_modes": null, "highest_frequency_cm-1": 3193, "optical_frequencies_at_gamma_cm-1": [9, 21, 30, 36, 39, 41, 41, 42, 43, 44, 44, 46, 52, 54, 55, 56, 58, 59, 61, 62, 62, 65, 65, 65, 66, 67, 67, 70, 70, 72, 72, 74, 75, 75, 76, 76, 79, 79, 80, 81, 82, 83, 85, 86, 87, 88, 88, 89, 90, 90, 91, 93, 94, 97, 98, 98, 100, 100, 100, 100, 101, 101, 103, 103, 104, 105, 105, 107, 107, 108, 109, 109, 111, 113, 114, 114, 115, 117, 118, 121, 122, 123, 124, 125, 126, 126, 127, 128, 128, 136, 138, 138, 140, 141, 141, 143, 145, 146, 147, 148, 148, 157, 160, 161, 161, 162, 164, 164, 165, 166, 166, 167, 168, 173, 177, 180, 181, 181, 185, 185, 186, 187, 190, 190, 198, 200, 206, 209, 210, 212, 218, 218, 220, 303, 305, 306, 307, 309, 309, 311, 315, 324, 329, 331, 333, 337, 342, 342, 346, 651, 651, 654, 654, 846, 846, 847, 849, 865, 866, 867, 868, 917, 918, 919, 920, 921, 921, 921, 932, 989, 990, 993, 993, 995, 996, 996, 997, 1219, 1219, 1256, 1256, 1274, 1274, 1283, 1284, 1355, 1356, 1511, 1576, 1667, 1668, 1669, 1670, 1670, 1673, 1673, 1673, 3103, 3107, 3109, 3112, 3115, 3115, 3116, 3116, 3145, 3145, 3146, 3146, 3150, 3151, 3154, 3158], "highest_longitudinal_frequency_at_gamma_cm-1": 3193, "frequencies_at_zone_boundary_cm-1": {"q = (0, 1/2, 0)": [14, 14, 14, 14, 34, 34, 35, 35, 36, 36, 47, 47, 48, 48, 49, 49, 50, 50, 56, 56, 59, 59, 60, 60, 62, 62, 67, 67, 68, 68, 69, 69, 72, 72, 72, 72, 76, 76, 76, 76, 79, 79, 82, 82, 86, 86, 86, 86, 86, 86, 88, 88, 93, 93, 94, 94, 99, 99, 99, 99, 99, 99, 101, 101, 101, 101, 103, 103, 106, 106, 108, 108, 110, 110, 112, 112, 114, 114, 115, 115, 117, 117, 122, 122, 124, 124, 126, 126, 127, 127, 131, 131, 137, 137, 139, 139, 142, 142, 145, 145, 146, 146, 146, 146, 160, 160, 162, 162, 163, 163, 166, 166, 167, 167, 167, 167, 175, 175, 181, 181, 184, 184, 188, 188, 189, 189, 199, 199, 202, 202, 212, 212, 219, 219, 228, 228, 305, 305, 306, 306, 310, 310, 315, 315, 328, 328, 333, 333, 338, 338, 345, 345, 651, 651, 654, 654, 846, 846, 849, 849, 865, 865, 867, 867, 918, 918, 920, 920, 921, 921, 929, 929, 990, 990, 993, 993, 996, 996, 996, 996, 1219, 1219, 1256, 1256, 1274, 1274, 1284, 1284, 1355, 1355, 1605, 1605, 1667, 1667, 1670, 1670, 1673, 1673, 1673, 1673, 3104, 3104, 3114, 3114, 3114, 3114, 3115, 3115, 3147, 3147, 3149, 3149, 3149, 3149, 3161, 3161], "q = (1/2, 0, 0)": [18, 18, 21, 21, 33, 33, 34, 34, 36, 36, 45, 45, 46, 46, 50, 50, 50, 50, 54, 54, 58, 58, 62, 62, 64, 64, 65, 65, 66, 66, 71, 71, 73, 73, 74, 74, 75, 75, 77, 77, 78, 78, 82, 82, 85, 85, 86, 86, 87, 87, 91, 91, 93, 93, 95, 95, 95, 95, 98, 98, 98, 98, 101, 101, 104, 104, 104, 104, 106, 106, 106, 106, 110, 110, 111, 111, 113, 113, 115, 115, 121, 121, 123, 123, 123, 123, 124, 124, 130, 130, 130, 130, 137, 137, 139, 139, 144, 144, 145, 145, 145, 145, 153, 153, 159, 159, 160, 160, 162, 162, 166, 166, 166, 166, 168, 168, 179, 179, 180, 180, 182, 182, 187, 187, 188, 188, 199, 199, 206, 206, 214, 214, 218, 218, 219, 219, 306, 306, 307, 307, 310, 310, 312, 312, 326, 326, 332, 332, 343, 343, 344, 344, 651, 651, 654, 654, 846, 846, 849, 849, 866, 866, 867, 867, 917, 917, 920, 920, 921, 921, 934, 934, 991, 991, 991, 991, 996, 996, 997, 997, 1219, 1219, 1256, 1256, 1274, 1274, 1286, 1286, 1358, 1358, 1540, 1540, 1668, 1668, 1670, 1670, 1670, 1670, 1673, 1673, 3105, 3105, 3110, 3110, 3116, 3116, 3123, 3123, 3146, 3146, 3146, 3146, 3151, 3151, 3154, 3154], "q = (1/2, 1/2, 0)": [25, 25, 26, 26, 29, 29, 33, 33, 41, 41, 43, 43, 46, 46, 48, 48, 52, 52, 56, 56, 59, 59, 61, 61, 64, 64, 65, 65, 66, 66, 70, 70, 72, 72, 73, 73, 74, 74, 75, 75, 77, 77, 82, 82, 83, 83, 83, 83, 85, 85, 91, 91, 93, 93, 97, 97, 98, 98, 98, 98, 100, 100, 101, 101, 102, 102, 103, 103, 106, 106, 106, 106, 111, 111, 112, 112, 113, 113, 117, 117, 118, 118, 122, 122, 124, 124, 126, 126, 127, 127, 137, 137, 138, 138, 139, 139, 141, 141, 144, 144, 146, 146, 149, 149, 159, 159, 161, 161, 162, 162, 166, 166, 167, 167, 169, 169, 178, 178, 178, 178, 183, 183, 189, 189, 192, 192, 197, 197, 200, 200, 213, 213, 220, 220, 225, 225, 305, 305, 307, 307, 310, 310, 313, 313, 326, 326, 332, 332, 342, 342, 344, 344, 651, 651, 654, 654, 846, 846, 849, 849, 866, 866, 866, 866, 917, 917, 919, 919, 923, 923, 931, 931, 991, 991, 992, 992, 996, 996, 996, 996, 1219, 1219, 1256, 1256, 1274, 1274, 1284, 1284, 1356, 1356, 1568, 1568, 1668, 1668, 1670, 1670, 1670, 1670, 1674, 1674, 3105, 3105, 3109, 3109, 3116, 3116, 3119, 3119, 3147, 3147, 3148, 3148, 3152, 3152, 3153, 3153], "q = (0, 0, 1/2)": [27, 27, 34, 34, 38, 38, 41, 41, 45, 45, 45, 45, 52, 52, 53, 53, 56, 56, 56, 56, 60, 60, 63, 63, 64, 64, 66, 66, 66, 66, 68, 68, 72, 72, 72, 72, 77, 77, 78, 78, 80, 80, 80, 80, 82, 82, 86, 86, 88, 88, 90, 90, 90, 90, 93, 93, 98, 98, 99, 99, 100, 100, 103, 103, 103, 103, 106, 106, 107, 107, 109, 109, 113, 113, 116, 116, 116, 116, 119, 119, 119, 119, 122, 122, 126, 126, 126, 126, 131, 131, 132, 132, 135, 135, 136, 136, 138, 138, 138, 138, 139, 139, 141, 141, 154, 154, 154, 154, 165, 165, 167, 167, 170, 170, 171, 171, 173, 173, 173, 173, 186, 186, 190, 190, 195, 195, 198, 198, 199, 199, 201, 201, 205, 205, 217, 217, 311, 311, 312, 312, 316, 316, 317, 317, 334, 334, 337, 337, 346, 346, 350, 350, 652, 652, 652, 652, 855, 855, 856, 856, 862, 862, 866, 866, 919, 919, 920, 920, 922, 922, 925, 925, 991, 991, 991, 991, 995, 995, 997, 997, 1240, 1240, 1241, 1241, 1279, 1279, 1279, 1279, 1427, 1427, 1440, 1440, 1667, 1667, 1669, 1669, 1671, 1671, 1672, 1672, 3107, 3107, 3112, 3112, 3123, 3123, 3128, 3128, 3145, 3145, 3152, 3152, 3162, 3162, 3173, 3173], "q = (1/2, 1/2, 1/2)": [28, 28, 35, 35, 36, 36, 43, 43, 45, 45, 46, 46, 52, 52, 53, 53, 55, 55, 57, 57, 62, 62, 63, 63, 64, 64, 65, 65, 66, 66, 70, 70, 70, 70, 73, 73, 74, 74, 77, 77, 82, 82, 82, 82, 83, 83, 83, 83, 87, 87, 90, 90, 91, 91, 91, 91, 92, 92, 97, 97, 104, 104, 105, 105, 105, 105, 108, 108, 111, 111, 111, 111, 111, 111, 111, 111, 116, 116, 118, 118, 119, 119, 120, 120, 127, 127, 127, 127, 132, 132, 132, 132, 133, 133, 136, 136, 138, 138, 138, 138, 141, 141, 141, 141, 154, 154, 155, 155, 166, 166, 166, 166, 169, 169, 170, 170, 172, 172, 172, 172, 188, 188, 190, 190, 193, 193, 197, 197, 203, 203, 205, 205, 206, 206, 211, 211, 312, 312, 313, 313, 315, 315, 316, 316, 334, 334, 338, 338, 345, 345, 348, 348, 652, 652, 652, 652, 856, 856, 857, 857, 862, 862, 863, 863, 919, 919, 920, 920, 922, 922, 925, 925, 991, 991, 993, 993, 995, 995, 995, 995, 1241, 1241, 1241, 1241, 1279, 1279, 1279, 1279, 1432, 1432, 1437, 1437, 1667, 1667, 1669, 1669, 1670, 1670, 1672, 1672, 3107, 3107, 3112, 3112, 3124, 3124, 3128, 3128, 3146, 3146, 3152, 3152, 3162, 3162, 3166, 3166], "q = (1/2, 0, 1/2)": [31, 31, 31, 31, 38, 38, 38, 38, 47, 47, 47, 47, 52, 52, 52, 52, 58, 58, 58, 58, 60, 60, 60, 60, 64, 64, 64, 64, 69, 69, 69, 69, 73, 73, 73, 73, 77, 77, 77, 77, 79, 79, 79, 79, 83, 83, 83, 83, 89, 89, 89, 89, 93, 93, 93, 93, 96, 96, 96, 96, 101, 101, 101, 101, 107, 107, 107, 107, 109, 109, 109, 109, 114, 114, 114, 114, 117, 117, 117, 117, 121, 121, 121, 121, 126, 126, 126, 126, 132, 132, 132, 132, 135, 135, 135, 135, 138, 138, 138, 138, 141, 141, 141, 141, 154, 154, 154, 154, 166, 166, 166, 166, 169, 169, 169, 169, 172, 172, 172, 172, 190, 190, 190, 190, 196, 196, 196, 196, 201, 201, 201, 201, 211, 211, 211, 211, 312, 312, 312, 312, 315, 315, 315, 315, 335, 335, 335, 335, 348, 348, 348, 348, 652, 652, 652, 652, 856, 856, 856, 856, 863, 863, 863, 863, 919, 919, 919, 919, 924, 924, 924, 924, 992, 992, 992, 992, 995, 995, 995, 995, 1241, 1241, 1241, 1241, 1279, 1279, 1279, 1279, 1433, 1433, 1433, 1433, 1668, 1668, 1668, 1668, 1671, 1671, 1671, 1671, 3109, 3109, 3109, 3109, 3126, 3126, 3126, 3126, 3149, 3149, 3149, 3149, 3166, 3166, 3166, 3166], "q = (0, 1/2, 1/2)": [34, 34, 34, 34, 38, 38, 38, 38, 45, 45, 45, 45, 53, 53, 53, 53, 58, 58, 58, 58, 60, 60, 60, 60, 63, 63, 63, 63, 67, 67, 67, 67, 74, 74, 74, 74, 76, 76, 76, 76, 80, 80, 80, 80, 83, 83, 83, 83, 90, 90, 90, 90, 92, 92, 92, 92, 98, 98, 98, 98, 101, 101, 101, 101, 105, 105, 105, 105, 109, 109, 109, 109, 113, 113, 113, 113, 116, 116, 116, 116, 123, 123, 123, 123, 126, 126, 126, 126, 133, 133, 133, 133, 134, 134, 134, 134, 138, 138, 138, 138, 141, 141, 141, 141, 154, 154, 154, 154, 166, 166, 166, 166, 168, 168, 168, 168, 173, 173, 173, 173, 188, 188, 188, 188, 194, 194, 194, 194, 203, 203, 203, 203, 211, 211, 211, 211, 312, 312, 312, 312, 316, 316, 316, 316, 336, 336, 336, 336, 347, 347, 347, 347, 652, 652, 652, 652, 856, 856, 856, 856, 863, 863, 863, 863, 920, 920, 920, 920, 923, 923, 923, 923, 991, 991, 991, 991, 996, 996, 996, 996, 1241, 1241, 1241, 1241, 1279, 1279, 1279, 1279, 1436, 1436, 1436, 1436, 1668, 1668, 1668, 1668, 1671, 1671, 1671, 1671, 3109, 3109, 3109, 3109, 3126, 3126, 3126, 3126, 3148, 3148, 3148, 3148, 3167, 3167, 3167, 3167]}, "dispersion_cm-1": {"(ζ, 0, 0)": {"ζ = 0": [0, 0, 0, 9, 21, 30, 36, 40, 41, 41, 42, 43, 44, 44, 46, 52, 54, "…", 3146, 3150, 3151, 3154, 3158], "ζ = 1/4*": [10, 11, 16, 21, 25, 31, 32, 39, 40, 40, 40, 44, 44, 46, 47, "…", 3146, 3150, 3152, 3153, 3157], "ζ = 1/2": [18, 18, 21, 21, 33, 33, 34, 34, 36, 36, 45, 45, 46, 46, 50, 50, 50, 50, 54, 54, 58, 58, 62, 62, 64, 64, 65, 65, 66, 66, "…", 3116, 3116, 3123, 3123, 3146, 3146, 3146, 3146, 3151, 3151, 3154, 3154]}, "(0, ζ, 0)": {"ζ = 0": [0, 0, 0, 9, 21, 30, 36, 39, 41, 41, 42, 43, 44, 45, 46, 52, 54, "…", 3150, 3151, 3154, 3158, 3162], "ζ = 1/4*": [7, 9, 12, 19, 22, 31, 35, 37, 38, 38, 42, 43, 46, 47, 49, "…", 3149, 3150, 3152, 3159, 3162], "ζ = 1/2": [14, 14, 14, 14, 33, 33, 35, 35, 36, 36, 47, 47, 48, 48, 49, 49, 50, 50, 57, 57, 59, 59, 60, 60, 62, 62, 67, 67, 68, 68, "…", 3115, 3115, 3147, 3147, 3149, 3149, 3149, 3149, 3161, 3161]}, "(0, 0, ζ)": {"ζ = 0": [0, 0, 0, 9, 21, 30, 36, 39, 41, 41, 42, 43, 44, 44, 46, 52, 54, "…", 3146, 3150, 3151, 3154, 3193], "ζ = 1/4*": [15, 17, 24, 30, 35, 37, 38, 42, 43, 43, 45, 45, 47, 47, 52, 52, "…", 3153, 3156, 3158, 3159, 3187], "ζ = 1/2": [27, 27, 35, 35, 38, 38, 41, 41, 45, 45, 45, 45, 52, 52, 53, 53, 55, 55, 56, 56, 60, 60, 63, 63, 64, 64, 66, 66, 66, 66, "…", 3128, 3128, 3145, 3145, 3152, 3152, 3162, 3162, 3173, 3173]}}, "density_of_states": {"bin_width_cm-1": 200, "percent_of_modes": [59, 11, 0, 2, 11, 0, 4, 1, 4, 0, 0, 0, 0, 0, 0, 7]}, "mean_frequency_cm-1": 577, "mean_frequency_by_element_cm-1": {"Rb": 82, "O": 348, "H": 1620, "F": 196}, "debye_temperature_of_the_mean_frequency_K": 1107, "widest_gap_cm-1": 1429, "branch_groups": [{"branches": 136, "range_cm-1": [0, 233], "kinetic_energy_percent": {"Rb": 44, "F": 44, "O": 11}}, {"branches": 16, "range_cm-1": [303, 359], "kinetic_energy_percent": {"F": 51, "O": 43}}, {"branches": 4, "range_cm-1": [651, 654], "kinetic_energy_percent": {"F": 100}}, {"branches": 8, "range_cm-1": [846, 868], "kinetic_energy_percent": {"H": 97}}, {"branches": 8, "range_cm-1": [917, 937], "kinetic_energy_percent": {"H": 96}}, {"branches": 8, "range_cm-1": [989, 998], "kinetic_energy_percent": {"H": 99}}, {"branches": 4, "range_cm-1": [1219, 1256], "kinetic_energy_percent": {"H": 97}}, {"branches": 4, "range_cm-1": [1274, 1287], "kinetic_energy_percent": {"H": 98}}, {"branches": 4, "range_cm-1": [1355, 1631], "kinetic_energy_percent": {"H": 97}}, {"branches": 8, "range_cm-1": [1667, 1674], "kinetic_energy_percent": {"H": 95}}, {"branches": 16, "range_cm-1": [3103, 3193], "kinetic_energy_percent": {"H": 94}}], "zero_point_energy_meV_per_atom": 107.3, "vibrational_free_energy_meV_per_atom": {"50 K": 106, "100 K": 102, "200 K": 84, "298 K": 58, "600 K": -56, "1000 K": -256}, "vibrational_entropy_J_per_K_mol_atoms": {"50 K": 4.8, "100 K": 12.0, "200 K": 22.2, "298 K": 29.0, "600 K": 42.4, "1000 K": 53.3}, "isochoric_heat_capacity_J_per_K_mol_atoms": {"50 K": 7.7, "100 K": 12.9, "200 K": 16.2, "298 K": 17.8, "600 K": 20.6, "1000 K": 22.3}, "isochoric_specific_heat_at_298_K_J_per_g_K": 0.553, "mean_on_site_force_constant_N_per_m": {"Rb": 42, "O": 491, "H": 207, "F": 71}, "rms_displacement_along_one_axis_at_298_K_Å": null, "rms_displacement_along_one_axis_at_0_K_Å": null, "rms_displacement_by_axis_at_298_K_Å": null}, "ground_state": {"method": "r²SCAN", "program": "dft", "energy_above_hull_meV_per_atom": 0, "magnetic_order": "none"}, "notes_on_the_results": {"notes": ["The mode of 9 cm⁻¹ at Γ is within the calculation's noise of zero, and so might be imaginary.", "The zone's boundary is listed only where a wave doubles the cell. The softest mode there has 74% of its kinetic energy on Rb and 21% on F, and moves the atoms mostly along c.", "A mode at Γ or on the zone's boundary is too soft, beside the calculation's noise, to be sure of its frequency or that it's real, so the displacements are unsettled and may be far off, and the sums at 50 to 200 K are less sure than the rest."]}, "run_times": {"this_property": ["r²SCAN single point, 247 runs: from 25 s (72 atoms, 16 k-points) to 2.5 min (144 atoms, 8 k-points) on 16 vCPUs (Intel Xeon), summing to 4.9 h.", "r²SCAN DFPT permittivity and Born charges with their ground state (72 atoms, 8 k-points, further k-points of its own for the field's response): 46 s on 16 vCPUs (Intel Xeon).", "phonopy, phonon spectrum and thermal properties from given force constants (72 atoms): 18 s on 4 vCPUs (AMD EPYC).", "phonopy, phonon density of states from given force constants (72 atoms): 6 s on 4 vCPUs (AMD EPYC).", "phonopy, phonon dispersion from given force constants (72 atoms): 4 s on 4 vCPUs (AMD EPYC).", "Together these used 78 vCPU-hours."]}}